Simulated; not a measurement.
{"formula": "Zr2RhZn", "space_group": "Amm2", "property": "Bader charges", "method": {"name": "r²SCAN, with Bader's analysis of the density", "program": "our DFT code", "known_error": "In our tests on over 100 crystals, our DFT code's and VASP's mean charges of an element differed by 0.01 e in the median, and by about 0.3 e at most, in perchlorates, where our DFT code's match a calculation with all the electrons."}, "notes": ["Sites are numbered by element in the order of the structure's list, and are given only where an element's atoms differ by 0.05 e or more.", "A Bader charge is not an oxidation state: in a salt it's usually smaller, and in an alloy it also counts how the atoms share the space.", "Our own script averages the atoms' charges, and gives any maximum of the density on a bond between two like atoms of a non-metal or metalloid to those atoms.", "Electrons between the atoms, as in an electride, count as an atom's unless the density has a maximum there."], "values": {"mean_charges_e": {"Zr": 1.46, "Rh": -1.78, "Zn": -1.14}, "charges_of_unlike_sites_e": {"Zr1": 1.41, "Zr2": 1.51}, "mean_basin_volumes_Å3": {"Zr": 15.3, "Rh": 23.8, "Zn": 19.6}}, "structure": {"cell": {"a": 4.199, "b": 3.411, "c": 10.336}, "sites": [["Zr", "2a", 0, 0, 0], ["Zr", "2b", 0.5, 0, 0.2904], ["Rh", "2a", 0, 0, 0.7347], ["Zn", "2b", 0.5, 0, 0.5682]], "relaxed_in": "r²SCAN", "starting_structure": "a calculated one from the Alexandria database"}, "ground_state": {"method": "r²SCAN", "program": "our DFT code", "energy_above_hull_meV_per_atom": 48, "magnetic_order": "none"}, "run_times": {"this_property": ["Our DFT code, r²SCAN single point with Bader charges (4 atoms, 3,000 k-points): 55 s on 4 vCPUs (Intel Xeon)."]}}